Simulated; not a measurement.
{"formula": "LiErSeS", "space_group": "R3m", "property": "effective masses", "method": {"name": "r²SCAN without spin–orbit coupling or phonons, as the bare bands' conductivity masses, averaged over each edge's carriers at 300 K", "program": "Our DFT code and BoltzTraP2 26.3.1", "known_error": "We have no test with 4f electrons in the core, and in our tests against HSE06 with spin–orbit coupling, r²SCAN's mean masses were 8% off for the electrons of 12 semiconductors and 13% off for the holes of nine, which were mostly too light."}, "notes": ["A carrier's mass is the harmonic mean over directions.", "The distance to the next band is the least at one k-point, among the states within 0.1 eV of the edge.", "Real 4f levels, which are left out, can lie within the gap, and then take the place of a band edge.", "Spin–orbit coupling splits a degenerate valence top, and can make the holes' density-of-states mass lighter.", "Coordinates of k are in the reciprocal axes of the conventional cell.", "The remaining notes are on the crystal's structure and ground state.", "Er is calculated as trivalent, with its 4f electrons held in the core, so their moment and levels are left out. Its PAW file is pslibrary's, regenerated with an added f projector that was set by agreement with VASP.", "The gap in r²SCAN is usually too narrow, but the 4f levels that are left out, above all Pr's and Tb's, can really lie inside a wide gap, and make the real one narrower still."], "structure": {"cell": {"a": 3.942, "c": 18.945}, "sites": [["Li", "3a", 0, 0, 0], ["Er", "3a", 0, 0, 0.495], ["Se", "3a", 0, 0, 0.2494], ["S", "3a", 0, 0, 0.7505]], "relaxed_in": "r²SCAN", "starting_structure": "a calculated one from the Alexandria database"}, "values": {"electron_mass_mₑ": 0.46, "electron_masses_by_direction_mₑ": {"in the ab plane": 0.42, "along c": 0.56}, "electron_density_of_states_mass_mₑ": 1.2, "effective_density_of_conduction_states_at_300_K_per_cm3": 3.3e+19, "conduction_bottom_at": "zone-boundary point k = (0, 0.5, 1)", "distance_to_the_next_conduction_band_eV": 2.85, "hole_mass_mₑ": 0.99, "hole_masses_by_direction_mₑ": {"in the ab plane": 0.96, "along c": 1.0}, "hole_density_of_states_mass_mₑ": 2.7, "effective_density_of_valence_states_at_300_K_per_cm3": 1.1e+20, "valence_top_at": "Γ", "distance_to_the_next_valence_band_eV": 0.0}, "ground_state": {"method": "r²SCAN", "program": "our DFT code", "energy_above_hull_meV_per_atom": 6, "magnetic_order_without_4f_moments": "none"}, "notes_on_the_results": {"notes": ["Two bands meet at the valence top, to within 5 meV."]}, "run_times": {"this_property": ["Our DFT code, r²SCAN single point with band energies, 5 runs (4 atoms, 108 k-points): from 11 s (bands at 233 k-points) to 29 s (bands at 320 k-points) on 4 vCPUs (Intel Xeon), summing to 1.7 min.", "BoltzTraP2, band interpolation and Boltzmann transport (4 atoms, 4 bands, 534 irreducible k-points): 8 s on 4 vCPUs (AMD EPYC).", "Together these used 7.2 vCPU-minutes."]}}